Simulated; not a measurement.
{"formula": "Ge3BrCl5", "space_group": "C2/m", "property": "electric field gradients and quadrupole couplings", "method": {"name": "r²SCAN+rVV10", "program": "dft", "known_error": "In our tests on 74 crystals, 83 quadrupole couplings of various elements lay typically 10% from the measured ones, and within 25% four times in five, though small ones can be far off."}, "notes": ["The gradients are for atoms at rest. Vzz is the tensor's principal value of largest size. A coupling is the size of eQVzz/h, for the isotope's tabulated quadrupole moment Q (Stone, IAEA, INDC(NDS)-0833, 2021). A site's number counts its element's sites in the structure's order.", "The remaining notes are on the crystal's structure and ground state.", "The gap of a halide in r²SCAN+rVV10 is typically 25 to 35% too narrow, by our tests."], "caution": "Some of these results are doubtful; see the notes after them.", "structure": {"cell": {"a": 12.028, "b": 8.922, "c": 10.323, "beta": 117.42}, "sites": [["Ge", "2a", 0, 0, 0], ["Ge", "2c", 0, 0, 0.5], ["Ge", "4i", 0.3342, 0, 0.3281], ["Ge", "4i", 0.3385, 0, 0.8275], ["Br", "4i", 0.1025, 0, 0.3047], ["Cl", "4g", 0, 0.2941, 0], ["Cl", "4i", 0.2435, 0, 0.0704], ["Cl", "4i", 0.4238, 0, 0.6669], ["Cl", "8j", 0.1632, 0.2032, 0.6643]], "relaxed_in": "r²SCAN+rVV10", "starting_structure": "a calculated one from the Alexandria database"}, "values": {"sites": {"Ge1": {"Vzz_1e21_V_per_m2": 2.33, "asymmetry": 0.52, "isotope": "73Ge", "quadrupole_coupling_size_MHz": 11.0, "highest_NQR_line_MHz": 1.8}, "Ge2": {"Vzz_1e21_V_per_m2": -1.35, "asymmetry": 0.41, "isotope": "73Ge", "quadrupole_coupling_size_MHz": 6.42, "highest_NQR_line_MHz": 1.05}, "Ge3": {"Vzz_1e21_V_per_m2": -7.01, "asymmetry": 0.07, "isotope": "73Ge", "quadrupole_coupling_size_MHz": 33.2, "highest_NQR_line_MHz": 5.53}, "Ge4": {"Vzz_1e21_V_per_m2": -9.7, "asymmetry": 0.19, "isotope": "73Ge", "quadrupole_coupling_size_MHz": 46.0, "highest_NQR_line_MHz": 7.64}, "Br": {"Vzz_1e21_V_per_m2": -28.4, "asymmetry": 0.69, "isotope": "79Br", "quadrupole_coupling_size_MHz": 212, "highest_NQR_line_MHz": 114}, "Cl1": {"Vzz_1e21_V_per_m2": -11.7, "asymmetry": 0.77, "Vzz_axis": "at 90° to its shortest bond (to Ge)", "isotope": "35Cl", "quadrupole_coupling_size_MHz": 23.1, "highest_NQR_line_MHz": 12.6}, "Cl2": {"Vzz_1e21_V_per_m2": 11.9, "asymmetry": 0.99, "isotope": "35Cl", "quadrupole_coupling_size_MHz": 23.5, "highest_NQR_line_MHz": 13.5}, "Cl3": {"Vzz_1e21_V_per_m2": 15.8, "asymmetry": 0.31, "Vzz_axis": "towards a neighbouring Ge", "isotope": "35Cl", "quadrupole_coupling_size_MHz": 31.3, "highest_NQR_line_MHz": 15.9}, "Cl4": {"Vzz_1e21_V_per_m2": -11.2, "asymmetry": 0.74, "Vzz_axis": "at 90° to its shortest bond (to Ge)", "isotope": "35Cl", "quadrupole_coupling_size_MHz": 22.0, "highest_NQR_line_MHz": 12.0}}}, "ground_state": {"method": "r²SCAN+rVV10", "program": "dft", "energy_above_hull_meV_per_atom": 79, "magnetic_order": "none"}, "notes_on_the_results": {"notes": ["By Löwdin's projections, Cl1's p orbital along the axis of Vzz holds 1.95 electrons, and the two across it 1.71 each on average; Cl2's p orbital along the axis of Vzz holds 1.62 electrons, and the two across it 1.85 each on average; Cl3's p orbital along the axis of Vzz holds 1.58 electrons, and the two across it 1.90 each on average. These counts move charge from anions to cations, so they compare only between sites with like neighbours, and to about 0.03 electron. In our tests such counts followed large changes of a gradient, but not always those of about 10%.", "Where the asymmetry is near 1, Vzz's sign and axis say little."]}, "run_times": {"this_property": ["r²SCAN+rVV10 single point with electric field gradients (18 atoms, 84 k-points): 13 s on 16 vCPUs (Intel Xeon).", "r²SCAN+rVV10 single point (18 atoms, 84 k-points): 17 s on 16 vCPUs (Intel Xeon).", "Together these used 8.0 vCPU-minutes."]}}